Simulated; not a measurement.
{"formula": "Sb4O4(SO4)(OH)2", "space_group": "Pca2_1", "property": "a calculation that gave no result", "of": {"calculation": "Bader's analysis"}, "method": {"name": "Bader's analysis, for the crystal as relaxed in r²SCAN", "program": "dft"}, "notes": ["The remaining notes are on the crystal's structure and ground state.", "The gap in r²SCAN is typically 20 to 30% too narrow, by our tests."], "structure": {"cell": {"a": 5.803, "b": 11.307, "c": 15.024}, "sites": [["Sb", "4a", 0.021, 0.1382, 0], ["Sb", "4a", 0.0527, 0.3586, 0.484], ["Sb", "4a", 0.1034, 0.4123, 0.1587], ["Sb", "4a", 0.1543, 0.0928, 0.3188], ["O", "4a", 0.0383, 0.2916, 0.7703], ["O", "4a", 0.0719, 0.0104, 0.8844], ["O", "4a", 0.1162, 0.4904, 0.5861], ["O", "4a", 0.1542, 0.8879, 0.2201], ["O", "4a", 0.1479, 0.7516, 0.8177], ["O", "4a", 0.1848, 0.294, 0.0669], ["O", "4a", 0.2043, 0.1922, 0.428], ["O", "4a", 0.2235, 0.0369, 0.0714], ["O", "4a", 0.2266, 0.698, 0.6636], ["O", "4a", 0.2198, 0.4475, 0.9134], ["H", "4a", 0.1413, 0.3976, 0.8703], ["H", "4a", 0.1385, 0.9846, 0.111], ["S", "4a", 0.1817, 0.7623, 0.2441]], "relaxed_in": "r²SCAN", "starting_structure": "a measured one from the Crystallography Open Database"}, "ground_state": {"method": "r²SCAN", "program": "dft", "energy_above_hull_meV_per_atom": 0, "magnetic_order": "none"}, "notes_on_the_results": {"notes": ["The DFT code has no result, since this run didn't finish."]}, "run_times": {"this_calculation": ["r²SCAN single point with Bader charges, stopped by an error, 3 runs (68 atoms, 40 k-points): 4.2 to 12 min each on 16 vCPUs (Intel Xeon), summing to 22 min."]}}